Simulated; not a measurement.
{"formula": "NaDyS2", "space_group": "R-3m", "property": "electric field gradients and quadrupole couplings", "method": {"name": "r²SCAN", "program": "our DFT code", "known_error": "In our tests on 74 crystals, 83 quadrupole couplings of various elements lay typically 10% from the measured ones, and within 25% four times in five, though small ones can be far off."}, "notes": ["The gradients are for atoms at rest. Vzz is the tensor's principal value of largest size. A coupling is the size of eQVzz/h, for the isotope's tabulated quadrupole moment Q (Stone, IAEA, INDC(NDS)-0833, 2021).", "Any hyperfine field from the 4f moments of Dy is left out.", "The remaining notes are on the crystal's structure and ground state.", "Dy is calculated as trivalent, with its 4f electrons held in the core, so their moment and levels are left out. Its PAW file is pslibrary's, regenerated with an added f projector that was set by agreement with VASP.", "The gap in r²SCAN is usually too narrow, but the 4f levels that are left out, above all Pr's and Tb's, can really lie inside a wide gap, and make the real one narrower still."], "caution": "The crystal's structure or ground state is in some doubt; see the notes after the results.", "structure": {"cell": {"a": 3.969, "c": 19.847}, "sites": [["Na", "3a", 0, 0, 0], ["Dy", "3b", 0, 0, 0.5], ["S", "6c", 0, 0, 0.2427]], "relaxed_in": "r²SCAN", "starting_structure": "a calculated one from the Materials Project"}, "values": {"sites": {"Na": {"Vzz_1e21_V_per_m2": -0.139, "asymmetry": 0.0, "Vzz_axis": "along c", "isotope": "23Na", "quadrupole_coupling_size_MHz": 0.351, "highest_NQR_line_MHz": 0.175}, "Dy": {"Vzz_1e21_V_per_m2": null}, "S": {"Vzz_1e21_V_per_m2": -0.035, "asymmetry": 0.0, "isotope": "33S", "quadrupole_coupling_size_MHz": 0.059, "highest_NQR_line_MHz": 0.029}}}, "ground_state": {"method": "r²SCAN", "program": "our DFT code", "energy_above_hull_meV_per_atom": 0, "magnetic_order_without_4f_moments": "none"}, "notes_on_the_results": {"notes": ["In 10²¹ V/m², Vzz comes out as +3.03 (asymmetry 0.00) at Dy. That isn't given as a value, since the 4f electrons are frozen as a round shell, which leaves out their own gradient.", "The remaining notes are on the crystal's structure and ground state.", "Learned potentials relaxed some other structures of this formula and put them higher, and DFT didn't calculate them, so one may still be lower."]}, "run_times": {"this_property": ["Our DFT code, r²SCAN single point with electric field gradients (4 atoms, 500 k-points): 4 s on 4 vCPUs (AMD EPYC)."]}}